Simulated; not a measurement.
{"formula": "SrAsP2", "space_group": "C2/m", "property": "Bader charges", "method": {"name": "r²SCAN, with Bader's analysis of the density", "program": "our DFT code", "known_error": "In our tests on over 100 crystals, our DFT code's and VASP's mean charges of an element differed by 0.01 e in the median, and by about 0.3 e at most, in perchlorates, where our DFT code's match a calculation with all the electrons."}, "notes": ["A Bader charge is not an oxidation state: in a salt it's usually smaller, and in an alloy it also counts how the atoms share the space.", "Our own script averages the atoms' charges, and gives any maximum of the density on a bond between two like atoms of a non-metal or metalloid to those atoms.", "Electrons between the atoms, as in an electride, count as an atom's unless the density has a maximum there."], "caution": "The crystal's structure or ground state is in some doubt; see the notes after the results.", "structure": {"cell": {"a": 9.352, "b": 7.482, "c": 5.803, "beta": 113.03}, "sites": [["Sr", "4i", 0.1572, 0, 0.3424], ["As", "4i", 0.4945, 0, 0.2107], ["P", "8j", 0.1474, 0.2391, 0.8196]], "relaxed_in": "r²SCAN", "starting_structure": "a calculated one from the Open Quantum Materials Database"}, "values": {"mean_charges_e": {"Sr": 1.46, "As": -0.06, "P": -0.7}, "mean_basin_volumes_Å3": {"Sr": 19.2, "As": 22.4, "P": 25.9}}, "ground_state": {"method": "r²SCAN", "program": "our DFT code", "energy_above_hull_meV_per_atom": 35, "magnetic_order": "none"}, "notes_on_the_results": {"notes": ["The remaining notes are on the crystal's structure and ground state.", "The ground state's bands, in r²SCAN, touch or overlap only slightly, and that functional can close a real gap."]}, "run_times": {"this_property": ["Our DFT code, r²SCAN single point with Bader charges (8 atoms, 490 k-points): 10 s on 16 vCPUs (AMD EPYC)."]}}